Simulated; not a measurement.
{"formula": "Ag2BeSnSe4", "space_group": "I-4", "property": "Bader charges", "method": {"name": "r²SCAN+rVV10, with Bader's analysis of the density", "program": "our DFT code", "known_error": "In our tests on over 100 crystals, our DFT code's and VASP's mean charges of an element differed by 0.01 e in the median, and by about 0.3 e at most, in perchlorates, where our DFT code's match a calculation with all the electrons."}, "notes": ["A Bader charge is not an oxidation state: in a salt it's usually smaller, and in an alloy it also counts how the atoms share the space.", "Our own script averages the atoms' charges, and gives any maximum of the density on a bond between two like atoms of a non-metal or metalloid to those atoms.", "The values leave out spin–orbit coupling.", "The remaining notes are on the crystal's structure and ground state.", "r²SCAN+rVV10 puts Cu's and Ag's filled d levels too high, so such a compound's gap is typically 0.6 to 1.1 eV too narrow, and can close."], "structure": {"cell": {"a": 5.966, "c": 10.841}, "sites": [["Ag", "2a", 0, 0, 0], ["Ag", "2c", 0, 0.5, 0.25], ["Be", "2b", 0, 0, 0.5], ["Sn", "2d", 0, 0.5, 0.75], ["Se", "8g", 0.216, 0.227, 0.6126]], "relaxed_in": "r²SCAN+rVV10", "starting_structure": "a calculated one from the Alexandria database"}, "values": {"mean_charges_e": {"Ag": 0.33, "Be": 1.63, "Sn": 1.28, "Se": -0.89}, "mean_basin_volumes_Å3": {"Ag": 22.9, "Be": 2.4, "Sn": 21.1, "Se": 30.9}}, "ground_state": {"method": "r²SCAN+rVV10", "program": "our DFT code", "energy_above_hull_meV_per_atom": 15, "magnetic_order": "none"}, "run_times": {"this_property": ["Our DFT code, r²SCAN+rVV10 single point with Bader charges (8 atoms, 200 k-points): 17 s on 4 vCPUs (AMD EPYC)."]}}